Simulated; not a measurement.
{"series": "Selective deposition: each precursor on TiN(111), with a full layer of NH in the places of the next N", "what_changes": "the precursor", "about": "These values are gathered from the members' own records, and the series may have further members that aren't given here. A pair of members is compared in the methods that have both. The methods disagree on it if two put it in opposite orders, each by more than any stated margin, and it's otherwise too close to tell if one is within that margin. Signs are counted likewise. A percentage is null where the mean size is within the margin. Agreement between methods doesn't show that they're right.", "quantities": [{"quantity": "the whole molecule's adsorption energy, in eV", "methods_and_checks": ["Plane-wave PAW DFT on slabs in the DFT code. Learned potentials proposed the structures, r²SCAN+rVV10 converged them, and any other method is a single point on those. Energies have no zero-point terms. The fastest of the searched reactions is taken for each member, by transition-state theory at 250 °C and 10 Pa, so its sort can change along the series. No rate can exceed the gas's collisions with a site. A star marks what is bound to the surface, and an amorphous face is one small patch, whose sites may not be typical. A product can fall back until its by-product leaves, or until a further step uses it up, which is assumed to take a second. An H atom that splits off an arriving molecule on a metal is assumed not to return. This method's transition states missed our check against measurements: r²SCAN+rVV10 put 18 of 19, mostly of small molecules on silicon and metals, lower against the gas than experiments do, and was off by 0.38 eV on average (76% of their mean size, or 3.7 decades in a rate at 250 °C), and rev-vdW-DF2 by 0.30 eV (59%). A second check judged r²SCAN+rVV10's mean errors by pass marks that we fixed beforehand. Its measurements are mostly of small molecules, and its desorptions mostly of weakly bound ones, near 200 K. The 55 free-energy barriers to desorption from metals were 22% off, mostly too high, which passes, but is no better than guessing one value for all (rev-vdW-DF2 was 30% off, mostly too low, and misses). Without Au and Ag r²SCAN+rVV10's error is 32%, which would miss. The 31 on bare oxides and graphite were 18% off, which passes (rev-vdW-DF2 was 29% off, and misses). The 20 prefactors of desorption were 1.5 decades off, mostly too high, which only just passes, but is no better than guessing one value for all. The 16 free-energy barriers to a first reaction on metals were 26% off, mostly too low, which misses (rev-vdW-DF2 was 26% off, mostly too low, and misses). The 14 free-energy barriers to a layer's decomposition on metals were 51% off, mostly too high, which misses, and is no better than guessing one value for all (rev-vdW-DF2 was 50% off, and misses). The worst was four times too high, in a perfect layer that left its fragments no free site, and 3 more layers gave no value. The 10 chances that a precursor reacts at a collision were 4.2 decades off, too high in 8, which misses, and is no better than guessing one value for all (rev-vdW-DF2 was 4.0 decades off, too high in 8, and misses). About half of those references are our estimates from the dose that saturates a face, whereas the calculation is for its best site. The 12 chances that H₂ or CH₄ reacts at a collision with a metal were 1.6 decades off, too high in 12, which passes (rev-vdW-DF2 was 1.0 decades off, too high in 10, and passes). The 43 full layers' densities were 27% off, which misses. On metals the outcome was right for 42 of 43 molecules that react on heating, and 18 of 27 that leave whole, which misses. Another 5 of its slowest cases hadn't ended. No rate was checked for a precursor of Mo, Ru or Hf, on a native oxide, or for any precursor on a layer. These are calculated steps on ideal slabs, and no forecast of whether or where a film grows, even where the methods agree. A rule that we built on such steps called 22 of 50 published cases of selective deposition rightly (44%), where always saying “no selectivity” gets 25."], "members": [{"member": "Hf(NMe₂)₄ [tetrakis(dimethylamido)hafnium]", "r²SCAN+rVV10": -0.94, "rev-vdW-DF2": -0.78, "optB88-vdW": -1.11}, {"member": "Hf(OtBu)₄ [tetrakis(tert-butoxo)hafnium]", "note": "Its cell is the wider one.", "r²SCAN+rVV10": -1.06, "rev-vdW-DF2": -0.87, "optB88-vdW": -1.28}, {"member": "HfCl₄ [hafnium tetrachloride]", "r²SCAN+rVV10": -1.57, "rev-vdW-DF2": -1.31, "optB88-vdW": -1.43}, {"member": "HfCp(NMe₂)₃ [(cyclopentadienyl)tris(dimethylamido)hafnium]", "r²SCAN+rVV10": -0.94, "rev-vdW-DF2": -0.79, "optB88-vdW": -1.11}, {"member": "Mo(CO)₆ [hexacarbonylmolybdenum]", "r²SCAN+rVV10": -0.46, "rev-vdW-DF2": -0.36, "optB88-vdW": -0.54}, {"member": "Mo(PhEt)₂ [bis(ethylbenzene)molybdenum]", "note": "Its cell is the wider one.", "r²SCAN+rVV10": -1.01, "rev-vdW-DF2": -0.84, "optB88-vdW": -1.13}, {"member": "MoCl₅ [molybdenum pentachloride]", "note": "The bound molecule is an ion, with a Bader charge of -0.9 e and no bond to the face. Its periodic images repel it, so a lone one would bind more strongly.", "r²SCAN+rVV10": -2.46, "rev-vdW-DF2": -1.88, "optB88-vdW": -2.12}, {"member": "MoF₆ [molybdenum hexafluoride]", "note": "The bound molecule is an ion, with a Bader charge of -0.9 e and no bond to the face. Its periodic images repel it, so a lone one would bind more strongly.", "r²SCAN+rVV10": -2.1, "rev-vdW-DF2": -1.62, "optB88-vdW": -1.83}, {"member": "MoOCl₄ [tetrachlorooxomolybdenum]", "note": "The bound molecule is an ion, with a Bader charge of -0.8 e and no bond to the face. Its periodic images repel it, so a lone one would bind more strongly.", "r²SCAN+rVV10": -2.89, "rev-vdW-DF2": -2.34, "optB88-vdW": -2.58}, {"member": "MoO₂Cl₂ [dichlorodioxomolybdenum]", "note": "The bound molecule is an ion, with a Bader charge of -0.6 e and no bond to the face. Its periodic images repel it, so a lone one would bind more strongly.", "r²SCAN+rVV10": -1.15, "rev-vdW-DF2": -0.91, "optB88-vdW": -1.08}, {"member": "Ru(EtCp)₂ [bis(ethylcyclopentadienyl)ruthenium]", "r²SCAN+rVV10": -1.01, "rev-vdW-DF2": -0.88, "optB88-vdW": -1.19}, {"member": "Ru(dmbd)(CO)₃ [tricarbonyl(2,3-dimethylbutadiene)ruthenium]", "r²SCAN+rVV10": -0.67, "rev-vdW-DF2": -0.55, "optB88-vdW": -0.77}, {"member": "Ru(tmm)(CO)₃ [tricarbonyl(trimethylenemethane)ruthenium]", "r²SCAN+rVV10": -0.51, "rev-vdW-DF2": -0.42, "optB88-vdW": -0.58}, {"member": "RuCp₂ [bis(cyclopentadienyl)ruthenium]", "r²SCAN+rVV10": -0.65, "rev-vdW-DF2": -0.53, "optB88-vdW": -0.71}, {"member": "RuO₄ [ruthenium tetroxide]", "note": "The face has rearranged under the bound molecule, in that 3 of its Ti–N bonds parted. The binding includes that, and no barrier to it was searched for.", "r²SCAN+rVV10": -2.79, "rev-vdW-DF2": -2.1, "optB88-vdW": -2.45}]}, {"quantity": "the energy of the fastest reaction's top, from the reactants, in eV"}, {"quantity": "the fastest reaction's barrier from the bound molecule, in eV"}, {"quantity": "the fastest reaction's effective free-energy barrier G at 250 °C and 10 Pa, in eV, such that its rate for a site is (kT/h) exp(−G/kT)", "methods_and_checks": ["Plane-wave PAW DFT on slabs in the DFT code. Learned potentials proposed the structures, r²SCAN+rVV10 converged them, and any other method is a single point on those. Energies have no zero-point terms. The fastest of the searched reactions is taken for each member, by transition-state theory at 250 °C and 10 Pa, so its sort can change along the series. No rate can exceed the gas's collisions with a site. A star marks what is bound to the surface, and an amorphous face is one small patch, whose sites may not be typical. A product can fall back until its by-product leaves, or until a further step uses it up, which is assumed to take a second. An H atom that splits off an arriving molecule on a metal is assumed not to return. This method's transition states missed our check against measurements: r²SCAN+rVV10 put 18 of 19, mostly of small molecules on silicon and metals, lower against the gas than experiments do, and was off by 0.38 eV on average (76% of their mean size, or 3.7 decades in a rate at 250 °C), and rev-vdW-DF2 by 0.30 eV (59%). A second check judged r²SCAN+rVV10's mean errors by pass marks that we fixed beforehand. Its measurements are mostly of small molecules, and its desorptions mostly of weakly bound ones, near 200 K. The 55 free-energy barriers to desorption from metals were 22% off, mostly too high, which passes, but is no better than guessing one value for all (rev-vdW-DF2 was 30% off, mostly too low, and misses). Without Au and Ag r²SCAN+rVV10's error is 32%, which would miss. The 31 on bare oxides and graphite were 18% off, which passes (rev-vdW-DF2 was 29% off, and misses). The 20 prefactors of desorption were 1.5 decades off, mostly too high, which only just passes, but is no better than guessing one value for all. The 16 free-energy barriers to a first reaction on metals were 26% off, mostly too low, which misses (rev-vdW-DF2 was 26% off, mostly too low, and misses). The 14 free-energy barriers to a layer's decomposition on metals were 51% off, mostly too high, which misses, and is no better than guessing one value for all (rev-vdW-DF2 was 50% off, and misses). The worst was four times too high, in a perfect layer that left its fragments no free site, and 3 more layers gave no value. The 10 chances that a precursor reacts at a collision were 4.2 decades off, too high in 8, which misses, and is no better than guessing one value for all (rev-vdW-DF2 was 4.0 decades off, too high in 8, and misses). About half of those references are our estimates from the dose that saturates a face, whereas the calculation is for its best site. The 12 chances that H₂ or CH₄ reacts at a collision with a metal were 1.6 decades off, too high in 12, which passes (rev-vdW-DF2 was 1.0 decades off, too high in 10, and passes). The 43 full layers' densities were 27% off, which misses. On metals the outcome was right for 42 of 43 molecules that react on heating, and 18 of 27 that leave whole, which misses. Another 5 of its slowest cases hadn't ended. No rate was checked for a precursor of Mo, Ru or Hf, on a native oxide, or for any precursor on a layer. These are calculated steps on ideal slabs, and no forecast of whether or where a film grows, even where the methods agree. A rule that we built on such steps called 22 of 50 published cases of selective deposition rightly (44%), where always saying “no selectivity” gets 25."], "members": [{"member": "Hf(NMe₂)₄ [tetrakis(dimethylamido)hafnium]", "note": "N–H* + Hf(NMe₂)₄ → N–Hf(NMe₂)₃* + HNMe₂. A neighbouring proton served, and at the path's end its group hasn't got the reacting group's own in return. In r²SCAN+rVV10 that rate is 10^-3.5 s⁻¹.", "r²SCAN+rVV10": 1.71, "rev-vdW-DF2": 1.97, "optB88-vdW": 1.65}, {"member": "Hf(OtBu)₄ [tetrakis(tert-butoxo)hafnium]", "note": "N–H* + Hf(OtBu)₄ → N–Hf(OtBu)₃* + tBuOH. One of its bonds parts where no saddle was located, so its saddle is that of another stage. In r²SCAN+rVV10 that rate is 10^-4.2 s⁻¹. Its cell is the wider one.", "r²SCAN+rVV10": 1.79, "rev-vdW-DF2": 2.09, "optB88-vdW": 1.59}, {"member": "HfCl₄ [hafnium tetrachloride]", "note": "N–H* + HfCl₄ → N–HfCl₃* + HCl. In r²SCAN+rVV10 that rate is 10^4.1 s⁻¹.", "r²SCAN+rVV10": 0.93, "rev-vdW-DF2": 0.93, "optB88-vdW": 0.93}, {"member": "HfCp(NMe₂)₃ [(cyclopentadienyl)tris(dimethylamido)hafnium]", "note": "N–H* + HfCp(NMe₂)₃ → N–Hf(C₅H₅)(NMe₂)₂* + HNMe₂. A stretch of its way has no located saddle, and a higher one may lie there. One of its bonds parts where no saddle was located, so its saddle is that of another stage. In r²SCAN+rVV10 that rate is 10^-13.5 s⁻¹.", "r²SCAN+rVV10": 2.75, "rev-vdW-DF2": 3.0, "optB88-vdW": 2.67}, {"member": "Mo(CO)₆ [hexacarbonylmolybdenum]", "note": "Mo(CO)₆ → Mo(CO)₅* + CO. Another proposed path, which might be lower, came to nothing in DFT. In r²SCAN+rVV10 that rate is 10^-7.4 s⁻¹.", "r²SCAN+rVV10": 2.12, "rev-vdW-DF2": 2.22, "optB88-vdW": 1.98}, {"member": "Mo(PhEt)₂ [bis(ethylbenzene)molybdenum]", "note": "Mo(PhEt)₂ → Mo(PhEt)* + PhEt. In r²SCAN+rVV10 that rate is 10^-13.5 s⁻¹. Its cell is the wider one.", "r²SCAN+rVV10": 2.75, "rev-vdW-DF2": 2.91, "optB88-vdW": 2.53}, {"member": "MoCl₅ [molybdenum pentachloride]", "note": "N–H* + MoCl₅ → N–MoCl₄* + HCl. In r²SCAN+rVV10 its products lie 0.31 eV above that top, which can matter more to its rate. In r²SCAN+rVV10 that rate is 10^-1.2 s⁻¹. Even unreacted, the molecule stays bound for over a second. The bound molecule is an ion, with a Bader charge of -0.9 e and no bond to the face. Its periodic images repel it, so a lone one would bind more strongly.", "r²SCAN+rVV10": 1.48, "rev-vdW-DF2": 1.59, "optB88-vdW": 1.58}, {"member": "MoOCl₄ [tetrachlorooxomolybdenum]", "note": "N–H* + MoOCl₄ → N–MoOCl₃* + HCl. Its saddle is very loose, or another motion's. Another reaction is quicker, but mostly turns back (N–H* + MoOCl₄ → N–MoCl₄(OH)*). In r²SCAN+rVV10 that rate is 10^-7.9 s⁻¹. Even unreacted, the molecule stays bound for over a second. The bound molecule is an ion, with a Bader charge of -0.8 e and no bond to the face. Its periodic images repel it, so a lone one would bind more strongly.", "r²SCAN+rVV10": 2.18, "rev-vdW-DF2": 2.0, "optB88-vdW": 2.0}, {"member": "MoO₂Cl₂ [dichlorodioxomolybdenum]", "note": "N–H* + MoO₂Cl₂ → N–MoOCl₂(OH)*. No value is given, since a reaction is crossed far faster than any lasts, so that the rate would rest on what happens next. The bound molecule is an ion, with a Bader charge of -0.6 e and no bond to the face. Its periodic images repel it, so a lone one would bind more strongly."}, {"member": "Ru(EtCp)₂ [bis(ethylcyclopentadienyl)ruthenium]", "note": "N–H* + Ru(EtCp)₂ → N–Ru(EtCp)* + EtCpH. In r²SCAN+rVV10 that rate is 10^-20.5 s⁻¹.", "r²SCAN+rVV10": 3.48, "rev-vdW-DF2": 3.53, "optB88-vdW": 3.14}, {"member": "Ru(dmbd)(CO)₃ [tricarbonyl(2,3-dimethylbutadiene)ruthenium]", "note": "Ru(dmbd)(CO)₃ → Ru(dmbd)(CO)₂* + CO. Its saddle is very loose, or another motion's. Its product is a neutral RuC₈H₁₀O₂ with no bond to the face, which could desorb. That wasn't calculated, so its rate isn't that of anything's staying, and leaves out any escape before that product falls back. In r²SCAN+rVV10 that rate is 10^-9.7 s⁻¹.", "r²SCAN+rVV10": 2.36, "rev-vdW-DF2": 2.43, "optB88-vdW": 2.09}, {"member": "Ru(tmm)(CO)₃ [tricarbonyl(trimethylenemethane)ruthenium]", "note": "Ru(tmm)(CO)₃ → Ru(tmm)(CO)₂* + CO. Its product is a neutral RuC₆H₆O₂ with no bond to the face, which could desorb. That wasn't calculated, so its rate isn't that of anything's staying, and leaves out any escape before that product falls back. In r²SCAN+rVV10 that rate is 10^-10.8 s⁻¹.", "r²SCAN+rVV10": 2.48, "rev-vdW-DF2": 2.54, "optB88-vdW": 2.26}, {"member": "RuCp₂ [bis(cyclopentadienyl)ruthenium]", "note": "N–H* + RuCp₂ → N–Ru(C₅H₅)* + CpH. In r²SCAN+rVV10 that rate is 10^-22.6 s⁻¹.", "r²SCAN+rVV10": 3.69, "rev-vdW-DF2": 3.74, "optB88-vdW": 3.46}, {"member": "RuO₄ [ruthenium tetroxide]", "note": "N–H* + RuO₄ → N–RuO₃(OH)*. No value is given, since a reaction is crossed far faster than any lasts, so that the rate would rest on what happens next. Even unreacted, the molecule stays bound for over a second. The face has rearranged under the bound molecule, in that 3 of its Ti–N bonds parted. The binding includes that, and no barrier to it was searched for."}]}]}